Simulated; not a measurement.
{"formula": "BaPd2Ge", "space_group": "Cmcm", "property": "plasma frequency and Fermi velocity", "method": {"name": "r²SCAN", "program": "The DFT code and BoltzTraP2 26.3.1", "known_error": "In our tests on 28 metals, its plasma frequencies missed the measured ones by 13% in the median and were mostly too high, most of all in the magnets Fe and FeSn, at 1.7 and 2.6 times the measured."}, "notes": ["BoltzTraP2 interpolated the bands from 1326 irreducible k-points. The sums over the Fermi surface are at 300 K, without spin–orbit coupling. The plasma frequency is Drude's, unscreened. All electrons are taken to have one mean free path λ, which isn't calculated. Correlations that make electrons heavier are left out."], "values": {"plasma_frequency_eV": 3.81, "rms_fermi_velocity_1e5_m_per_s": 5.74, "resistivity_times_mean_free_path_1e-16_ohm_m2": 21.6, "lowest_plasma_frequency_eV": 1.32, "highest_plasma_frequency_eV": 4.7, "resistivity_times_mean_free_path_along_best_axis_1e-16_ohm_m2": 14.6, "resistivity_times_mean_free_path_along_worst_axis_1e-16_ohm_m2": 106}, "structure": {"cell": {"a": 4.307, "b": 12.288, "c": 7.111}, "sites": [["Ba", "4c", 0, 0.07, 0.25], ["Pd", "8f", 0, 0.3143, 0.0581], ["Ge", "4c", 0, 0.7942, 0.25]], "relaxed_in": "r²SCAN", "starting_structure": "a calculated one from the Alexandria database"}, "ground_state": {"method": "r²SCAN", "program": "dft", "energy_above_hull_meV_per_atom": 55, "magnetic_order": "none"}, "notes_on_the_results": {"notes": ["The plasma frequency is 4.70 eV along c, 4.44 along a and 1.32 along b, with a root mean square of 3.81. On their own k-mesh, these sums have 0.40 states per eV and atom at the Fermi level.", "The resistivity times λ is 14.6 × 10⁻¹⁶ Ω m² along c, 16.4 along a and 106 along b, with a harmonic mean of 21.6.", "The remaining notes are on the crystal's structure and ground state.", "Another structure of this formula, one from Alexandria in space group Pmmn, lies 32 meV per atom below the crystal."]}, "run_times": {"this_property": ["r²SCAN single point with band energies (8 atoms, 240 k-points, bands at 83 k-points): 55 s on 4 vCPUs (Intel Xeon).", "r²SCAN single point with band energies, 6 runs (8 atoms, 240 k-points): from 16 s (bands at 320 k-points) to 51 s (bands at 1,326 k-points) on 16 vCPUs (Intel Xeon), summing to 2.4 min.", "BoltzTraP2, band interpolation and Boltzmann transport, 4 runs (8 atoms, 5 bands): from 5 s (83 irreducible k-points) to 12 s (1,326 irreducible k-points) on 4 vCPUs (AMD EPYC), summing to 29 s.", "Together these used 44 vCPU-minutes."]}}